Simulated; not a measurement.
{"formula": "HgBeTe2", "space_group": "Pmc2_1", "property": "phonon spectrum", "method": {"name": "harmonic phonons by finite displacements in r²SCAN+rVV10", "program": "The DFT code for the forces and phonopy 4.13 for the interpolation, with our own scripts for the force constants and sums", "known_error": "In our tests of r²SCAN on insulators without moments, the highest optical frequency at Γ, without any longitudinal shift, was typically 1.3% from the measured one (91 crystals) and the entropy at 298 K 1.2% (62), with nine in ten within about 6 and 4%, but one soft polar mode was 30% too low."}, "notes": ["The force constants are from frozen waves at 8 distinct wavevectors, on a superlattice that is at least 8 Å across.", "The LO–TO splitting is from Born charges and ε∞ found by perturbation theory with r²SCAN.", "The optical frequencies at Γ are without the shift of the longitudinal modes.", "On a superlattice under 10 Å across the displacements may be off by 5% or more, since it has few of the long waves on which they rest.", "The sums over the modes are given whether or not the crystal survives to each temperature, and leave out anharmonicity and thermal expansion.", "An instability between the calculated wavevectors could be missed, as could a weak one to a uniform strain.", "The Debye temperature is that of a Debye spectrum with the same mean frequency, and can lie far from the usual one, which rests on the sound waves.", "The dispersion's lines are in the reciprocal axes of the conventional cell, and run from Γ up to the wave that doubles the primitive cell. A point with * is interpolated, which is least sure for the lowest branches, and can make a real mode imaginary. At ζ = 0 the longitudinal modes have their shift for that direction. On a superlattice under 10 Å across, a low mode with * can be off by half or more, as one was in our test of HfVGe.", "Wavevectors q are in the reciprocal axes of the conventional cell.", "The values leave out spin–orbit coupling.", "The remaining notes are on the crystal's structure and ground state.", "Without spin–orbit coupling, a narrow gap in r²SCAN+rVV10 of a compound of Sb, Te, Hg or Tl can be too wide as well as too narrow.", "With spin–orbit coupling a gap in r²SCAN+rVV10 is usually too narrow, so it needn't be nearer the real one than the gap without."], "structure": {"cell": {"a": 4.214, "b": 7.481, "c": 7.079}, "sites": [["Hg", "2a", 0, 0.1721, 0], ["Be", "2b", 0.5, 0.343, 0.4889], ["Te", "2a", 0, 0.19, 0.3944], ["Te", "2b", 0.5, 0.3668, 0.8352]], "relaxed_in": "r²SCAN+rVV10", "starting_structure": "a calculated one from the Alexandria database"}, "values": {"has_imaginary_modes": false, "highest_frequency_cm-1": 479, "optical_frequencies_at_gamma_cm-1": [23, 29, 40, 49, 53, 70, 97, 120, 123, 124, 134, 135, 138, 151, 155, 377, 385, 425, 428, 431, 469], "highest_longitudinal_frequency_at_gamma_cm-1": 479, "frequencies_at_zone_boundary_cm-1": {"q = (0, 1/2, 0)": [22, 24, 30, 32, 47, 52, 58, 60, 83, 89, 113, 121, 121, 126, 144, 145, 152, 153, 372, 385, 418, 425, 432, 476], "q = (0, 0, 1/2)": [24, 24, 28, 28, 46, 46, 52, 52, 93, 93, 119, 119, 121, 121, 146, 146, 149, 149, 379, 379, 433, 433, 462, 462], "q = (1/2, 1/2, 0)": [28, 28, 36, 44, 45, 47, 84, 86, 111, 122, 126, 134, 136, 136, 137, 139, 153, 158, 376, 382, 394, 422, 434, 456], "q = (0, 1/2, 1/2)": [28, 28, 39, 39, 57, 57, 58, 58, 100, 100, 112, 112, 120, 120, 143, 143, 152, 152, 376, 376, 424, 424, 457, 457], "q = (1/2, 1/2, 1/2)": [29, 29, 41, 41, 41, 41, 80, 80, 118, 118, 132, 132, 140, 140, 142, 142, 148, 148, 377, 377, 416, 416, 454, 454], "q = (1/2, 0, 1/2)": [32, 32, 46, 46, 48, 48, 86, 86, 120, 120, 126, 126, 138, 138, 138, 138, 156, 156, 377, 377, 406, 406, 448, 448], "q = (1/2, 0, 0)": [34, 39, 46, 49, 49, 51, 87, 90, 113, 118, 124, 129, 131, 137, 137, 141, 160, 161, 375, 382, 394, 400, 432, 450]}, "dispersion_cm-1": {"(ζ, 0, 0)": {"ζ = 0": [0, 0, 0, 23, 29, 46, 49, 53, 70, 97, 120, 124, 130, 134, 135, 138, 151, 155, 385, 397, 425, 428, 431, 469], "ζ = 1/8*": [14, 16, 25, 31, 32, 48, 60, 66, 72, 98, 121, 121, 129, 136, 139, 140, 150, 154, 388, 397, 421, 423, 427, 466], "ζ = 1/4*": [27, 28, 33, 42, 43, 47, 77, 85, 87, 105, 118, 124, 129, 135, 144, 144, 151, 154, 393, 395, 404, 406, 429, 459], "ζ = 3/8*": [33, 36, 41, 47, 49, 50, 84, 90, 108, 117, 120, 125, 130, 135, 142, 142, 157, 158, 383, 388, 395, 398, 431, 453], "ζ = 1/2": [34, 39, 46, 49, 49, 51, 87, 90, 113, 118, 124, 129, 131, 137, 137, 141, 160, 161, 375, 382, 394, 400, 432, 450]}, "(0, ζ, 0)": {"ζ = 0": [0, 0, 0, 23, 29, 40, 49, 53, 70, 105, 120, 123, 124, 134, 137, 141, 151, 155, 377, 385, 425, 428, 433, 479], "ζ = 1/8*": [8, 9, 20, 23, 32, 41, 49, 53, 71, 103, 120, 122, 123, 135, 136, 142, 152, 154, 376, 385, 424, 427, 433, 479], "ζ = 1/4*": [15, 17, 24, 36, 39, 43, 49, 55, 75, 98, 118, 120, 123, 132, 138, 145, 152, 154, 374, 385, 422, 427, 433, 478], "ζ = 3/8*": [20, 24, 24, 36, 46, 50, 54, 57, 80, 92, 114, 121, 122, 128, 141, 147, 151, 154, 373, 385, 419, 425, 432, 477], "ζ = 1/2": [22, 24, 30, 32, 47, 52, 58, 60, 83, 89, 113, 121, 121, 126, 144, 145, 152, 153, 372, 385, 418, 425, 432, 476]}, "(0, 0, ζ)": {"ζ = 0": [0, 0, 0, 23, 30, 40, 49, 53, 76, 97, 120, 123, 126, 134, 135, 138, 154, 155, 377, 385, 426, 431, 446, 469], "ζ = 1/8*": [9, 9, 22, 23, 30, 42, 48, 53, 75, 98, 120, 123, 124, 133, 136, 139, 154, 154, 377, 385, 427, 432, 448, 468], "ζ = 1/4*": [17, 18, 24, 29, 42, 45, 45, 54, 74, 101, 120, 122, 122, 128, 141, 141, 152, 153, 377, 383, 428, 433, 452, 467], "ζ = 3/8*": [22, 24, 25, 29, 44, 48, 49, 54, 80, 101, 120, 120, 122, 122, 143, 145, 149, 151, 377, 381, 431, 434, 458, 465], "ζ = 1/2": [24, 24, 28, 28, 46, 46, 52, 52, 93, 93, 119, 119, 121, 121, 146, 146, 149, 149, 379, 379, 433, 433, 462, 462]}}, "density_of_states": {"bin_width_cm-1": 25, "percent_of_modes": [2, 22, 5, 8, 12, 21, 5, 0, 0, 0, 0, 0, 0, 0, 0, 9, 6, 5, 5, 0]}, "mean_frequency_cm-1": 174, "mean_frequency_by_element_cm-1": {"Hg": 64, "Be": 404, "Te": 113}, "debye_temperature_of_the_mean_frequency_K": 333, "widest_gap_cm-1": 211, "branch_groups": [{"branches": 18, "range_cm-1": [0, 161], "kinetic_energy_percent": {"Te": 65, "Hg": 33}}, {"branches": 6, "range_cm-1": [372, 479], "kinetic_energy_percent": {"Be": 96}}], "zero_point_energy_meV_per_atom": 32.3, "vibrational_free_energy_meV_per_atom": {"50 K": 31, "100 K": 24, "200 K": -2, "298 K": -38, "600 K": -192, "1000 K": -453}, "vibrational_entropy_J_per_K_mol_atoms": {"50 K": 8.5, "100 K": 18.0, "200 K": 31.0, "298 K": 39.8, "600 K": 56.4, "1000 K": 68.9}, "isochoric_heat_capacity_J_per_K_mol_atoms": {"50 K": 10.8, "100 K": 16.4, "200 K": 21.0, "298 K": 22.8, "600 K": 24.4, "1000 K": 24.7}, "isochoric_specific_heat_at_298_K_J_per_g_K": 0.196, "mean_on_site_force_constant_N_per_m": {"Hg": 72, "Be": 89, "Te": 120}, "rms_displacement_along_one_axis_at_298_K_Å": {"Hg": 0.15, "Be": 0.123, "Te": 0.111}, "rms_displacement_along_one_axis_at_0_K_Å": {"Hg": 0.043, "Be": 0.074, "Te": 0.04}, "rms_displacement_by_axis_at_298_K_Å": {"Hg": {"a": 0.158, "b": 0.15, "c": 0.142}, "Be": {"a": 0.127, "b": 0.124, "c": 0.118}, "Te": {"a": 0.114, "b": 0.114, "c": 0.106}}}, "ground_state": {"method": "r²SCAN+rVV10", "program": "dft", "energy_above_hull_meV_per_atom": 36, "magnetic_order": "none"}, "notes_on_the_results": {"notes": ["The zone's boundary is listed only where a wave doubles the cell. The softest mode there has 62% of its kinetic energy on Hg and 37% on Te, and moves the atoms mostly along a. Hg moves furthest."]}, "run_times": {"this_property": ["r²SCAN+rVV10 single point (8 atoms, 256 k-points): 31 s on 4 vCPUs (AMD EPYC).", "r²SCAN+rVV10 single point, 64 runs: from 8 s (8 atoms, 256 k-points) to 36 s (16 atoms, 128 k-points) on 16 vCPUs, summing to 27 min.", "r²SCAN DFPT permittivity and Born charges with their ground state (8 atoms, 108 k-points, 500-point k-mesh for the density and further k-points of its own for the field's response): 64 s on 16 vCPUs (AMD EPYC).", "phonopy, phonon spectrum and thermal properties from given force constants (8 atoms): 2 s on 4 vCPUs (AMD EPYC).", "phonopy, phonon density of states from given force constants (8 atoms): 2 s on 4 vCPUs (AMD EPYC).", "phonopy, phonon dispersion from given force constants (8 atoms): 1 s on 4 vCPUs (AMD EPYC).", "Together these used 7.6 vCPU-hours."]}}